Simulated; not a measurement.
{"kind": "a ferroelectric domain wall's energy and its barrier to moving", "material": "InN", "phase": "wurtzite (P6₃mc), whose non-polar parent has flat hexagonal layers. That phase is assumed, and needn't be the stable one, nor switch in practice", "condition": "a bulk crystal strained across its polar axis, by −4% in both directions, with c relaxed, as in a film", "wall": "180° wall on (31-40), an IDB* with a kink every 3½ cells, whose step moves those kinks", "method": "Plane-wave PAW DFT at 0 K, with no applied field and no zero-point energy, in our DFT code, whose builds are named with the runs below. The main method is r²SCAN+rVV10, on whose forces the structures were relaxed. The periodic cell has 140 sites and two walls, and is 29 Å long. Its first two vectors are the single domain's, and its third was free, under that domain's own stress, so that the energies are enthalpies. The two domains were joined at a plane and relaxed, from 3 starts. The learned potential PET-MAD then relaxed 15 shaken or shifted copies of one wall, and found no other low form that passed our tests. The step is a climbing elastic band of 7 images, on which one wall moves by 0.82 Å to its next like place, everywhere at once. PET-MAD relaxed 4 starting paths, and DFT 2 of them, with steps that the potential proposed. All that was done again in r²SCAN and PBEsol, each from its own relaxed crystal. The values in LDA and HSE06 are single points on the main method's structures, stretched to each one's own lattice, which tend to agree better than separate relaxations would. Our DFT code's energies are on a 3×2×1 k-mesh through Γ, where the relaxations had it shifted, at a cutoff of 540 eV (510 in HSE06). Its search for lower electronic states was on for each of those points. They began as closed shells, and all of the main method's were also tested with spin. A real wall moves far more easily, by small nuclei and with the help of heat.", "numerical_checks": "In a few early wurtzites and PbTiO₃, VASP's wall energies and barriers on the same structures lay within 3% of these. In 19 walls a search three times as wide changed no energy by over 0.1%, and lowered no barrier by over 3.4 mJ/m² (7%). In short cells of 17 wurtzites and PbTiO₃ the RPA's wall energies lay 3 to 14% over r²SCAN's, and its barriers within 9%. In AgI, CuI and CuBr its energies were 25 to 290% higher, and its barriers up to 41%. In nine fluorites its energies lay within 3%, but for the Pbca wall's, which were about 10 mJ/m² (35 to 71%) lower, and its barriers were up to 54% higher. In longer cells GaN's values moved by under 1%, and the energy and barrier of PbTiO₃'s 90° wall by 1.5 and 11%.", "series": ["The 180° wall on (31-40), an IDB* with a kink every 3½ cells, whose step moves those kinks, in bulk InN that is strained across its polar axis, changing the biaxial strain"], "lab_check": "No measured barrier or binding energy was found, nor any directly measured wall energy, so those are unchecked. The main method met five of six marks on walls' structure and gap, which were set beforehand. At GaN's (10-10) wall one domain's Ga layers lie 7.5 pm along c from the other's N layers, against a measured 8 ± 1 (7% less), and the wall expands by 4.7 pm, against 0 ± 4, which is the miss (1.7% of the planes' spacing; Labat et al., doi:10.1021/acsnano.5b03857). That plane is lower than (11-20), as is seen. The gap there is unchanged within 0.4%, where luminescence suggests a fall of 0.55% (arXiv:1607.04036). That met its mark only barely, so small changes of a gap shouldn't be trusted. In GaN with 31% Sc, the steps between facing columns are 2% larger for the metals, and 15% smaller for N, than those imaged in a film that its authors modelled at that share (arXiv:2312.08645).", "doubts": ["Some of these results are doubtful; see the notes after them."], "wall_energy_mJ_per_m2": {"r²SCAN+rVV10": 312.7, "r²SCAN": 285.5, "PBEsol": 281.3, "LDA": 310.0, "HSE06": 276.3}, "barrier_to_one_step_mJ_per_m2": {"r²SCAN+rVV10": 159.0, "r²SCAN": 155.4, "PBEsol": 154.3, "LDA": 165.5, "HSE06": 158.6}, "agreement": "The methods agree on the sign of the wall's energy, and span 12% of the largest value. The methods agree on the sign of the barrier, and span 7% of the largest value.", "frame": "The wall lies in the xy plane, with the domain A above it and B below, and a step moves it upwards, so that B grows. From the non-polar parent, A's cations are shifted against its anions towards +x, and B's towards −x, and at a 90° wall both towards +z as well. A row is a line of atoms along x.", "in_r²SCAN+rVV10": {"single_domain": {"lattice_Å": {"a": 3.396, "c": 5.888}, "tensile_stress_GPa": {"a": -11.7, "c": 0.0}}, "expansion_across_the_wall_pm": 7, "offset_of_A's_cation_lattice_from_B's_along_x_and_y_pm": [78, -2], "rows_across_the_wall": {"columns": "element, height above the wall (Å), shift along x (Å) from the middle of its three anions in the basal plane and the two along c", "rows": ["In -6.7 -0.805", "In -6.4 -0.806", "In -5.8 -0.805", "In -5.6 -0.804", "In -5.0 -0.811", "In -4.8 -0.803", "In -4.2 -0.814", "In -3.9 -0.808", "In -3.4 -0.812", "In -3.1 -0.811", "In -2.6 -0.815", "In -2.3 -0.808", "In -1.8 -0.610", "In -1.5 -0.811", "In -1.0 -0.614", "In -0.7 -0.607", "In -0.1 -0.611", "In 0.1 0.611", "In 0.7 0.608", "In 1.0 0.614", "In 1.5 0.811", "In 1.8 0.610", "In 2.3 0.808", "In 2.6 0.815", "In 3.1 0.811", "In 3.4 0.811", "In 3.9 0.808", "In 4.2 0.814", "In 4.8 0.803", "In 5.0 0.811", "In 5.6 0.804", "In 5.8 0.806", "In 6.4 0.807", "In 6.7 0.804", "In 7.2 0.805"]}, "bonds_and_charges": {"about": "An ion's neighbours are the counter-ions within 1.27 times the mean of its three shortest bonds.", "in_a_domain": {"In": {"ions_by_number_of_neighbours": {"4": 2}, "shortest_mean_longest_bond_Å": [2.12, 2.124, 2.139], "least_and_most_Bader_charge": [1.56, 1.56]}, "N": {"least_and_most_Bader_charge": [-1.56, -1.56]}}, "within_2.9_Å_of_the_wall": {"In": {"ions_by_number_of_neighbours": {"4": 14}, "shortest_mean_longest_bond_Å": [2.078, 2.115, 2.174], "least_and_most_Bader_charge": [1.56, 1.58]}, "N": {"least_and_most_Bader_charge": [-1.58, -1.56]}}, "the_same_at_the_top_of_the_step": {"In": {"ions_by_number_of_neighbours": {"3": 1, "4": 14}, "shortest_mean_longest_bond_Å": [2.051, 2.112, 2.238], "least_and_most_Bader_charge": [1.52, 1.58]}, "N": {"least_and_most_Bader_charge": [-1.6, -1.55]}}}, "step": {"wall's_area_in_the_cell_Å2": 72.1, "images'_energies_meV": [0, 257, 603, 715, 577, 715, 607, 262, 0], "share_of_the_step's_dipole_by_formal_charges": [0.0, 0.11, 0.23, 0.33, 0.5, 0.67, 0.77, 0.88, 1.0], "furthest_move": "N, by 0.85 Å", "order": "The cell's 2 moving rows go one after another."}}, "in_r²SCAN": {"lattice_Å": {"a": 3.406, "c": 5.899}, "tensile_stress_GPa": {"a": -11.7, "c": 0.0}}, "in_PBEsol": {"lattice_Å": {"a": 3.396, "c": 5.891}, "tensile_stress_GPa": {"a": -11.2, "c": 0.0}}, "band_edges": {"about": "On the k-mesh, with the potentials lined up in the middles of the domains.", "r²SCAN+rVV10": {"gap_of_a_single_domain_eV": 0.0, "gap_of_the_cell_with_walls_eV": 0.006, "shifts_of_its_valence_and_conduction_edges_eV": [0.01, 0.01]}, "HSE06": {"gap_of_a_single_domain_eV": 0.655, "gap_of_the_cell_with_walls_eV": 0.726, "shifts_of_its_valence_and_conduction_edges_eV": [0.0, 0.07]}}, "structure_in_r²SCAN+rVV10": {"about": "The atoms within 5.5 Å of the plane where the domains were joined, in Å.", "cell": [[5.888, 0.0, 0.0], [0.0, 12.245, 0.0], [0.0, 7.034, 28.692]], "atoms": ["In 2.548 2.264 -5.077", "N 0.412 2.264 -5.076", "In -0.390 9.319 -4.785", "N 3.358 9.319 -4.784", "In 2.547 -1.043 -4.253", "N 0.413 -1.042 -4.250", "In -0.393 6.028 -3.982", "N 3.357 6.025 -3.982", "In 2.550 7.903 -3.429", "N 0.414 7.904 -3.426", "In -0.393 2.732 -3.168", "N 3.366 2.743 -3.175", "In 2.549 4.612 -2.620", "N 0.421 4.606 -2.629", "In -0.388 -0.569 -2.336", "N 3.375 -0.571 -2.349", "In 2.584 1.310 -1.856", "N 0.410 1.306 -1.864", "In -0.389 8.383 -1.514", "N 3.375 8.380 -1.525", "In 2.585 10.256 -1.019", "N 0.414 10.253 -1.028", "In -0.355 5.117 -0.741", "N 3.364 5.115 -0.755", "In 2.590 6.958 -0.186", "N 0.422 6.967 -0.197", "In 0.353 1.787 0.187", "N 2.521 1.778 0.199", "In 3.298 3.629 0.739", "N -0.420 3.631 0.753", "In 0.358 10.734 1.023", "N 2.530 10.737 1.032", "In 3.332 0.362 1.516", "N -0.432 0.366 1.526", "In 0.359 7.437 1.856", "N 2.533 7.441 1.864", "In 3.331 9.315 2.341", "N -0.432 9.316 2.354", "In 0.395 4.134 2.617", "N 2.522 4.140 2.627", "In 3.337 6.015 3.167", "N -0.423 6.003 3.174", "In 0.393 0.841 3.431", "N 2.530 0.840 3.429", "In 3.337 2.718 3.979", "N -0.414 2.721 3.979", "In 0.396 9.789 4.259", "N 2.530 9.788 4.255", "In 3.332 11.672 4.790", "N -0.415 11.672 4.788", "In 0.397 6.484 5.074", "N 2.531 6.484 5.074"]}, "notes_on_the_results": {"doubts": ["In r²SCAN+rVV10 the filled and empty levels of one structure lie only 0.00 eV apart, so its charges may not be where they are named.", "In LDA the filled and empty levels of one structure lie only 0.00 eV apart, so its charges may not be where they are named.", "In r²SCAN the filled and empty levels of one structure lie only 0.00 eV apart, so its charges may not be where they are named.", "In PBEsol the filled and empty levels of one structure lie only 0.00 eV apart, so its charges may not be where they are named."]}, "run_times": ["r²SCAN+rVV10 relaxation of the unit cell in our DFT code, with starts or steps proposed by the learned potential PET-MAD, and its Berry phases (4 atoms): 31 s on 8 vCPUs (AMD EPYC).", "r²SCAN+rVV10 relaxation of the unit cell in our DFT code, with starts or steps proposed by the learned potential PET-MAD (4 atoms): 45 s on 8 vCPUs (AMD EPYC).", "r²SCAN+rVV10 relaxations and elastic bands of a clean wall in our DFT code, with starts or steps proposed by the learned potential PET-MAD (140 atoms): 1,704 s on 16 vCPUs (AMD EPYC).", "r²SCAN+rVV10 single points in our DFT code, with a search for lower electronic states (140 atoms): 1,051 s on 16 vCPUs (AMD EPYC).", "LDA relaxation of the unit cell in our DFT code, with starts or steps proposed by the learned potential PET-MAD, 2 runs (4 atoms): 38 to 52 s each on 8 vCPUs (AMD EPYC).", "LDA single points in our DFT code, with a search for lower electronic states (140 atoms): 128 s on 16 vCPUs (AMD EPYC).", "HSE06 relaxation of the unit cell in our DFT code, with starts or steps proposed by the learned potential PET-MAD, 2 runs (4 atoms): 29 to 33 s each on 8 vCPUs (AMD EPYC).", "HSE06 single points in our DFT code, with a search for lower electronic states (140 atoms): 60 s on one H200.", "r²SCAN relaxation of the unit cell in our DFT code, with starts or steps proposed by the learned potential PET-MAD, and its Berry phases (4 atoms): 30 s on 8 vCPUs (AMD EPYC).", "r²SCAN relaxation of the unit cell in our DFT code, with starts or steps proposed by the learned potential PET-MAD (4 atoms): 45 s on 8 vCPUs (AMD EPYC).", "r²SCAN relaxations and elastic bands of a clean wall in our DFT code, with starts or steps proposed by the learned potential PET-MAD (140 atoms): 1,478 s on 16 vCPUs (AMD EPYC).", "r²SCAN single points in our DFT code, with a search for lower electronic states (140 atoms): 192 s on 16 vCPUs (Intel Xeon).", "PBEsol relaxation of the unit cell in our DFT code, with starts or steps proposed by the learned potential PET-MAD, 2 runs (4 atoms): 35 to 46 s each on 8 vCPUs (AMD EPYC).", "PBEsol relaxations and elastic bands of a clean wall in our DFT code, with starts or steps proposed by the learned potential PET-MAD (140 atoms): 3,855 s on 16 vCPUs (AMD EPYC).", "PBEsol single points in our DFT code, with a search for lower electronic states (140 atoms): 71 s on 16 vCPUs (AMD EPYC)."]}